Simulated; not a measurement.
{"step": "Ru(acac)2(CO)2* → Ru(acac)(CO)2* + acac*", "covered_by": "H*, 12 in the cell, or 7.5 a nm²", "abbreviations": {"acac": "acetylacetonate, C5H7O2"}, "face": "Ru(0001)", "about": "Part of a network of reactions for the thermal atomic layer deposition of Ru on itself. The slab was cut from the crystal at rev-vdW-DF2's lattice (a = 2.711, c = 4.276 Å), and is 6.4 Å thick, with its lowest 50% of atoms held. In rev-vdW-DF2's tests of this slab with Cl, CO and an adatom, a finer k-mesh than the energies' moved an energy of adsorption by up to 0.01 eV (0.5%), a wider cell (where the site was the same) by 0.01 eV (0.6%), and more held layers by 0.07 eV (3.3%), where the percentages are of those energies' mean size.", "method": "Plane-wave PAW DFT in our DFT code. rev-vdW-DF2 made the structures and vibrations, from starts that learned potentials proposed, and r²SCAN+rVV10, optB88-vdW and RPBE are single points on those structures. optB88-vdW is close kin to rev-vdW-DF2, so their agreement shows little. RPBE has no dispersion, so it binds large fragments too weakly, to the slab and to each other. A star marks what is adsorbed. Energies are electronic, with no zero-point energy unless they say so. PET-MAD ran with D3 dispersion. The slab is Ru100, with its lowest 50 atoms held, in a cell of 1.59 nm² by 27.5 Å, with a dipole correction. Its k-mesh is 2×2 shifted for structures and 3×3 shifted for energies, which are extrapolated from a Gaussian smearing of 0.2 eV. Each energy had a search for lower electronic states. rev-vdW-DF2's also tested for a magnet, and the other methods have spin only where it found one. In a bond or a structure the slab's atoms are marked (s) and the layer's (l), and z is from the slab's highest atom under the layer alone. Atoms count as bonded within 1.22 times the sum of their covalent radii plus 0.1 Å, and hollows of different stacking aren't told apart. Wavenumbers are with the slab held still, so by the reduced mass the stretch of a bond to one of its atoms is too low, by up to about half where that atom is much the lighter. The layer is held still too, so the stretch of a heavy atom's bond to one of its light atoms can be several times too low. The layer's copies are spectators, and whatever the equation names is added to them. Every structure has that same count, which stay whole on the slab but are arranged anew, and its energy is taken against the layer alone, as its own search arranged it, which needn't be the lowest way. What is added can squeeze the spectators into the rest of a small cell, which can cost more than on a wide face at this coverage. Only a metal atom that is added, bare or in a complex, may bond to spectators, and not if one of its ligands is their like. Any other bond to one counts as another species, and so as another step. Whether such a layer would form, or last at a process's temperature, isn't tested here. Each reactant and product is at its lowest found, in a cell of its own with the whole layer. But Ru(acac)2(CO)2* was sought by landing the free molecule, so a lower form may lie behind a barrier. A path may pass through such a form, and the values still count from the given one.", "the_layer_alone_in_rev-vdW-DF2": {"copies_by_their_bonds": {"H to 3 Ru": 12}}, "search": "The learned potential PET-MAD began 32 scans, tried tops in 128 further arrangements of the spectators, and refined the lowest. DFT tried 2 of its lowest paths, and a lower one may exist. Moves between sites, of the spectators too, are taken to be faster than the step.", "known_errors": ["Against 15 barriers of small molecules on Ru, Rh, Ir and NiAl, derived from measurements (three are those of functionals that match molecular beams, one of them RPBE), the mean absolute error was 0.41 eV (46% of the mean size) in rev-vdW-DF2, 0.50 (55%) in r²SCAN+rVV10, 0.35 (39%) in optB88-vdW and 0.16 (18%) in RPBE. On average rev-vdW-DF2 put the 7 from the gas 0.56 eV (77%) too low, the 5 splittings on the surface 0.29 eV (31%) too low and the 3 recombinations 0.28 eV (22%) too high. In rev-vdW-DF2, 29 differences between them of over 0.2 eV (0.87 on average) were 58% off, and 86% had the right sign. So rev-vdW-DF2 missed our pass mark (0.2 eV and 25%, with differences under 50% off and 85% right in sign). RPBE met it. Trends between faces are barely tested. No measured case had a halogen, a precursor or a large ligand, or was on Mo or a silicide.", "In all 26 whole reactions that were checked against tabulated enthalpies (of metal halides, carbonyls and RuO₄), all four methods put the way from the gaseous precursor to the film too far uphill, by a mean 1.6 to 1.9 eV a molecule (47% to 57% of the mean size). Their spread doesn't show this error, and how it's shared among the steps is unknown.", "That check is of clean faces. Among spectators only two values were checked, water's binding among O on Ru and CO's barrier to burning among O on Rh (with 0.44 of a layer, against the measured 0.5), and the mean absolute error was 0.18 eV (20% of the mean size) in rev-vdW-DF2, 0.33 (37%) in r²SCAN+rVV10, 0.18 (21%) in optB88-vdW and 0.27 (30%) in RPBE. These are too few for a pass.", "A lower arrangement may exist. A fragment that is no step's reactant has seldom had such a start.", "Of 161 random states and tops on covered faces, a search twice as long from another seed found one lower by over 0.1 eV for 29 (18%), by 1.12 eV at most, and only a higher one for 25. It found one for 1 of the 2 that had none.", "In 14 random cases with no spin in the narrower cells, VASP's r²SCAN+rVV10 gave the saddles' heights over their two ends within 0.008 eV of this program's on average (1.0% of their mean size), and 0.04 eV at worst."], "outcome": "The top is a saddle that was converged on DFT's forces, with a negative curvature along its mode. DFT relaxations from its two sides gave the structures before and after it. Those could stop at 0.05 eV/Å, so either may be a shelf and no true minimum. The saddle's mode hardly changes the reacting Ru–O distance, so it's mainly another motion, such as a turn, a slide or an approach to the slab.", "top_above_the_reactants_eV": {"covered": {"rev-vdW-DF2": 0.67, "r²SCAN+rVV10": 0.8, "optB88-vdW": 0.74, "RPBE": 0.79, "range": "0.13 eV, 17% of their mean size (0.13 eV without RPBE)"}, "clean": {"rev-vdW-DF2": 0.7, "r²SCAN+rVV10": 0.76, "optB88-vdW": 0.62, "RPBE": 0.78}}, "top_above_the_free_molecule_eV": {"covered": {"rev-vdW-DF2": -1.91, "r²SCAN+rVV10": -2.44, "optB88-vdW": -1.83, "RPBE": 1.55, "range": "3.99 eV, 206% of their mean size (0.61 eV without RPBE)", "signs": "differ, but only by RPBE's"}, "clean": {"rev-vdW-DF2": -2.18, "r²SCAN+rVV10": -2.94, "optB88-vdW": -2.14, "RPBE": 1.31}}, "rise_of_the_top_from_the_clean_face_eV": {"rev-vdW-DF2": 0.27, "r²SCAN+rVV10": 0.5, "optB88-vdW": 0.31, "RPBE": 0.25, "range": "0.25 eV, 75% of their mean size (0.23 eV without RPBE)", "signs": "agree"}, "rates": {"about": "By transition-state theory, at kT/h over the highest in free energy of the top and the two sides, with no tunnelling, diffusion or count of equivalent paths. Where two fragments meet, a constant is per site, and is to be multiplied by both coverages. The adsorbate's atoms vibrate harmonically on a rigid slab, with imaginary modes and those under 50 cm⁻¹ raised to that, which understates the entropy of what is loosely bound. They leave out the layer's own vibrations and the entropy of its arrangements. The products apart have no energy here, so no rise to them is counted.", "°C": [200, 300, 400], "forward": {"rev-vdW-DF2_zero_point_change_to_the_top_eV": -0.06, "rev-vdW-DF2_prefactor_over_the_top_at_300_°C_per_s": "1.5e+13", "log10_rate_constant_per_s": {"rev-vdW-DF2": [6.5, 7.8, 8.6], "r²SCAN+rVV10": [5.2, 6.7, 7.7], "optB88-vdW": [5.8, 7.2, 8.1], "RPBE": [5.3, 6.8, 7.8], "range": [1.3, 1.1, 0.9], "range_without_RPBE": [1.3, 1.1, 0.9]}}, "from_the_gas": {"about": "Of an ideal gas that is trapped at every collision, and then either leaves or takes this step, on 15 sites a nm². It assumes a free way to where the path begins, which may be a ready hole in the layer, so the real chance may be orders of magnitude lower.", "collisions_per_site_and_s_at_10_Pa": [4300.0, 3900.0, 3600.0], "log10_chance_per_collision_if_the_way_in_is_free": {"rev-vdW-DF2": [0.0, 0.0, 0.0], "r²SCAN+rVV10": [0.0, 0.0, 0.0], "optB88-vdW": [0.0, 0.0, 0.0], "RPBE": [-24.4, -21.6, -19.6], "range": [24.4, 21.6, 19.6], "range_without_RPBE": [0.0, 0.0, 0.0]}}}, "in_rev-vdW-DF2": {"apart": {"Ru(acac)2(CO)2*": "Ru to 1 Ru; C to 1 Ru (×4); O to 1 Ru (×3)"}, "along_the_path": {"before": {"eV_against_the_top_on_the_structures_mesh": -0.63, "parting_Ru1–O15_Å": 2.15, "bonded": "Ru to 2 Ru; C to 1 Ru (×3); O to 1 Ru (×3); C to 3 Ru"}, "top": {"eV_against_the_top_on_the_structures_mesh": 0.0, "parting_Ru1–O15_Å": 2.19, "bonded": "Ru to 3 Ru; C to 1 Ru (×3); O to 1 Ru (×3); C to 2 Ru"}, "after": {"eV_against_the_top_on_the_structures_mesh": -0.5, "parting_Ru1–O15_Å": 2.9, "bonded": "Ru to 3 Ru; O to 1 Ru (×2); C to 1 Ru (×3); O to 2 Ru; C to 2 Ru"}}, "at_the_top": {"bonds_to_the_slab_Å": {"Ru1–Ru(s)": [2.78, 2.88, 2.94], "C6–Ru(s)": [2.29], "O7–Ru(s)": [2.05], "C8–Ru(s)": [2.3], "C10–Ru(s)": [2.21], "O15–Ru(s)": [2.13], "C32–Ru(s)": [1.99, 2.23], "O33–Ru(s)": [2.23]}, "own_bonds_Å": {"C2–C6": 1.51, "C6–O7": 1.35, "C6–C8": 1.44, "C8–C10": 1.47, "C10–C11": 1.51, "Ru1–O15": 2.19, "C10–O15": 1.4, "C16–C20": 1.51, "Ru1–O21": 2.09, "C20–O21": 1.28, "C20–C22": 1.4, "C22–C24": 1.4, "C24–C25": 1.51, "Ru1–O29": 2.1, "C24–O29": 1.28, "Ru1–C30": 1.86, "C30–O31": 1.16, "Ru1–C32": 2.08, "C32–O33": 1.24}, "bader_charge_e": -1.22, "bader_charges_e": {"Ru1": 1.04, "C2": 0.03, "C6": 0.53, "O7": -1.02, "C8": -0.12, "C10": 0.4, "C11": 0.03, "O15": -1.02, "C16": 0.02, "C20": 0.74, "O21": -1.07, "C22": -0.05, "C24": 0.76, "C25": 0.02, "O29": -1.06, "C30": 0.94, "O31": -1.11, "C32": 0.49, "O33": -1.07}, "work_function_eV": {"the_layer_alone": 5.31, "with_it": 4.12}, "wavenumbers_cm-1": "91i 29 46 54 59 70 86 90 99 100 121 123 140 156 162 168 178 194 215 218 223 232 241 248 268 283 295 323 341 353 361 374 411 416 425 426 469 479 502 520 536 554 568 572 626 649 658 770 776 823 867 931 933 934 978 996 1003 1007 1007 1016 1017 1064 1141 1179 1186 1256 1258 1339 1343 1344 1346 1384 1390 1397 1416 1417 1419 1424 1426 1427 1443 1456 1509 1546 1950 2909 2914 2952 2957 2959 2987 3009 3014 3019 3023 3032 3053 3053 3120", "to_the_nearest_spectators_Å": ["H5–H(l) 2.30", "C11–H(l) 2.61", "H9–H(l) 2.86"], "structure_Å": "Ru1 0.00 0.00 2.40; C2 2.62 -3.84 2.95; H3 2.59 -3.43 3.98; H4 2.42 -4.92 2.99; H5 3.63 -3.67 2.57; C6 1.59 -3.09 2.13; O7 1.90 -1.79 1.94; C8 0.25 -3.64 2.12; H9 0.22 -4.64 2.56; C10 -1.10 -3.06 2.07; C11 -2.05 -3.50 3.16; H12 -3.07 -3.15 2.94; H13 -1.74 -3.06 4.13; H14 -2.07 -4.59 3.26; O15 -1.25 -1.69 1.78; C16 0.72 -2.13 6.17; H17 1.78 -1.87 6.20; H18 0.65 -3.17 5.80; H19 0.29 -2.09 7.18; C20 0.01 -1.21 5.21; O21 0.48 -1.25 4.01; C22 -1.08 -0.46 5.64; H23 -1.38 -0.55 6.69; C24 -1.86 0.35 4.81; C25 -3.12 1.00 5.33; H26 -3.08 2.09 5.13; H27 -3.98 0.61 4.78; H28 -3.26 0.83 6.40; O29 -1.63 0.60 3.58; C30 1.45 1.04 2.92; O31 2.33 1.61 3.42; C32 -0.61 1.82 1.59; O33 -0.55 2.92 2.15; Ru(s) -0.26 -1.42 -0.09; Ru(s) -1.55 0.93 0.08; Ru(s) 1.17 0.89 0.04; Ru(s) 1.15 -3.83 0.01; Ru(s) 2.45 -1.48 -0.01; Ru(s) -1.54 -3.77 0.03; Ru(s) -0.22 3.30 -0.02; H(l) 5.23 -3.00 1.06; H(l) -2.93 -4.59 0.96; H(l) 1.14 -6.90 1.06"}}, "notes": ["On the clean face, the reactants are still whole on both sides of the saddle, so it only changes how they're bound.", "In RPBE the reactant lies above the free molecule at this structure, so barriers and rates from that state mean little there."], "doubts": ["The barrier to getting through the layer from the gas has no estimate here, and may be what limits this step."], "run_times": ["a search for a fragment's layers with the learned potential PET-MAD (138 atoms): 2,236 s on 16 vCPUs (AMD EPYC).", "anneals by molecular dynamics, and relaxations with a learned potential, and not DFT (112 atoms): 96 s on one shared H100.", "relaxations with a learned potential, and not DFT (112 atoms): 1 s on one shared H100.", "rev-vdW-DF2 relaxation of a slab in our DFT code, 4 runs (112 atoms): 59 to 76 s each on 16 vCPUs (AMD EPYC).", "rev-vdW-DF2 single point on a slab in our DFT code, with a search for lower electronic states, 4 runs (112 to 145 atoms): 43 to 2,678 s each on 16 vCPUs (AMD EPYC, Intel Xeon).", "a search for a fragment's poses with the learned potential PET-MAD (133 atoms): 1,183 s on 16 vCPUs (AMD EPYC).", "a search for a step's saddles with the learned potential PET-MAD, 3 runs (133 to 145 atoms): 2,497 to 3,755 s each on 16 vCPUs (AMD EPYC).", "a search for a fragment's poses among spectators with the learned potential PET-MAD (145 atoms): 2,392 s on 16 vCPUs (Intel Xeon).", "rev-vdW-DF2 search for a saddle and its ends in our DFT code, with the learned potential PET-MAD choosing the steps (145 atoms): 2,240 s on 16 vCPUs (AMD EPYC).", "r²SCAN+rVV10 single point on a slab in our DFT code, with a search for lower electronic states, 2 runs (112 to 145 atoms): 320 to 878 s each on 16 vCPUs (AMD EPYC, Intel Xeon).", "optB88-vdW single point on a slab in our DFT code, with a search for lower electronic states, 2 runs (112 to 145 atoms): 93 to 440 s each on 16 vCPUs (AMD EPYC, Intel Xeon).", "RPBE single point on a slab in our DFT code, with a search for lower electronic states, 2 runs (112 to 145 atoms): 63 to 206 s each on 16 vCPUs (AMD EPYC, Intel Xeon).", "rev-vdW-DF2 force constants of an adsorbate by finite differences in our DFT code, 6 runs (145 atoms): 1,327 to 4,966 s each on 16 vCPUs (AMD EPYC, Intel Xeon)."]}